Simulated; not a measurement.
{"series": "Pt on Li's site in different crystals", "what_changes": "the host, in order of its band gap", "about": "These values are gathered from the members' own records, and the series may have further members that aren't given here. A pair of members is compared in the methods that have both. The methods disagree on it if two put it in opposite orders, each by more than any stated margin, and it's otherwise too close to tell if one is within that margin. Signs are counted likewise. A percentage is null where the mean size is within the margin. Agreement between methods doesn't show that they're right.", "quantities": [{"quantity": "the donor level, at which it stops being positive, in eV below the conduction-band bottom", "methods_and_checks": ["Each member is one guest atom in a supercell at one k-point, corrected for the cell's size, and usually by a larger cell in r²SCAN, which in narrow gaps has four. With VASP its structures were searched for in PBEsol and relaxed in r²SCAN, with rVV10 where that is named. The hybrids HSE06 and DD-RSH-CAM, in our DFT code, start mainly from those and from each other's, and r²SCAN's levels are set against HSE06's band edges, so the three aren't independent. Spin–orbit coupling is left out. Where an element has several sites, members may be on different ones. A value that isn't settled is left out, and the members' own records have further doubts. On 104 measured levels r²SCAN was 14% of the gap off on average, which passed our mark. It missed on 3d metals on a site and in Ge. On 105 measured levels HSE06 was 13% of the gap off on average, which passed our mark. It missed on 3d metals on a site, on interstitials and in Ge. On 98 measured levels DD-RSH-CAM was 16% of the gap off on average, which passed our mark. It missed on 3d metals on a site, on interstitials, in Ge, on single acceptors, on interstitial hydrogen and on 3d metals. The tests of the method as it's run here weren't blind: the calculation, and our rules for which values count, were refined after results on those cases had been seen, though nothing was fitted to them. In earlier blind tests against measurement, all three passed our mark on hydrogen and missed it on single donors, and r²SCAN passed it on 3d metals and missed it on single acceptors. A level in the gap is never negative, so the tally of signs says nothing here."], "members": [{"member": "LiNbO3 (R3c)", "note": "It is (+1/−1) in each method.", "r²SCAN": 1.67, "HSE06": 1.57, "DD-RSH-CAM": 1.89}, {"member": "LiTaO3 (R3c)", "note": "It is (+1/−1) in each method.", "r²SCAN": 2.02, "HSE06": 1.89, "DD-RSH-CAM": 2.21}], "agreement": {"margin": 0.05, "all methods": {"on_each_member's_sign": {"agree": 2, "disagree": 0}, "on_each_pair's_order": {"agree": 1, "disagree": 0}}, "HSE06 against r²SCAN": {"on_each_member's_sign": {"agree": 2, "disagree": 0}, "on_each_pair's_order": {"agree": 1, "disagree": 0}, "mean_difference": -0.115, "mean_absolute_difference_as_percent_of_the_mean_size": 6.2, "mean_absolute_difference_in_changes_between_members_as_percent_of_their_mean_size": 8.6}, "DD-RSH-CAM against r²SCAN": {"on_each_member's_sign": {"agree": 2, "disagree": 0}, "on_each_pair's_order": {"agree": 1, "disagree": 0}, "mean_difference": 0.205, "mean_absolute_difference_as_percent_of_the_mean_size": 11.1, "mean_absolute_difference_in_changes_between_members_as_percent_of_their_mean_size": 8.6}}}, {"quantity": "the acceptor level, at which it turns negative, in eV above the valence-band top", "methods_and_checks": ["Each member is one guest atom in a supercell at one k-point, corrected for the cell's size, and usually by a larger cell in r²SCAN, which in narrow gaps has four. With VASP its structures were searched for in PBEsol and relaxed in r²SCAN, with rVV10 where that is named. The hybrids HSE06 and DD-RSH-CAM, in our DFT code, start mainly from those and from each other's, and r²SCAN's levels are set against HSE06's band edges, so the three aren't independent. Spin–orbit coupling is left out. Where an element has several sites, members may be on different ones. A value that isn't settled is left out, and the members' own records have further doubts. On 104 measured levels r²SCAN was 14% of the gap off on average, which passed our mark. It missed on 3d metals on a site and in Ge. On 105 measured levels HSE06 was 13% of the gap off on average, which passed our mark. It missed on 3d metals on a site, on interstitials and in Ge. On 98 measured levels DD-RSH-CAM was 16% of the gap off on average, which passed our mark. It missed on 3d metals on a site, on interstitials, in Ge, on single acceptors, on interstitial hydrogen and on 3d metals. The tests of the method as it's run here weren't blind: the calculation, and our rules for which values count, were refined after results on those cases had been seen, though nothing was fitted to them. In earlier blind tests against measurement, all three passed our mark on hydrogen and missed it on single donors, and r²SCAN passed it on 3d metals and missed it on single acceptors. A level in the gap is never negative, so the tally of signs says nothing here."], "members": [{"member": "LiNbO3 (R3c)", "note": "It is (+1/−1) in each method.", "r²SCAN": 3.36, "HSE06": 3.56, "DD-RSH-CAM": 4.31}, {"member": "LiTaO3 (R3c)", "note": "It is (+1/−1) in each method.", "r²SCAN": 3.42, "HSE06": 3.54, "DD-RSH-CAM": 4.33}], "agreement": {"margin": 0.05, "all methods": {"on_each_member's_sign": {"agree": 2, "disagree": 0}, "on_each_pair's_order": {"agree": 0, "disagree": 0, "too_close_to_tell": 1}}, "HSE06 against r²SCAN": {"on_each_member's_sign": {"agree": 2, "disagree": 0}, "on_each_pair's_order": {"agree": 0, "disagree": 0, "too_close_to_tell": 1}, "mean_difference": 0.16, "mean_absolute_difference_as_percent_of_the_mean_size": 4.7, "mean_absolute_difference_in_changes_between_members_as_percent_of_their_mean_size": 133.3}, "DD-RSH-CAM against r²SCAN": {"on_each_member's_sign": {"agree": 2, "disagree": 0}, "on_each_pair's_order": {"agree": 0, "disagree": 0, "too_close_to_tell": 1}, "mean_difference": 0.93, "mean_absolute_difference_as_percent_of_the_mean_size": 27.4, "mean_absolute_difference_in_changes_between_members_as_percent_of_their_mean_size": 66.7}}}, {"quantity": "formation energy from the elements at 0 K, with the Fermi level in mid-gap, in eV", "methods_and_checks": ["The guest comes from its element at 0 K, and any atom that it replaces returns to its own, so no compound limits their chemical potentials. The Fermi level is in the middle of HSE06's gap, and each method has its own lowest charge there. The elements have r²SCAN's structures and magnetic orders in each method, but for weak moments and moves worth under 0.05 eV, and any change that r²SCAN found in a larger supercell is added in each. Unless it's noted otherwise, the r²SCAN and rev-vdW-DF2 values are VASP's, shifted by our DFT code's difference from it on single points in r²SCAN. The HSE06 value comes from the same code and supercells as its levels, with no dispersion forces. The rev-vdW-DF2 value comes from single points in VASP on r²SCAN's structures and spins, at each charge within 0.5 eV of the lowest in r²SCAN. HSE06's and rev-vdW-DF2's formation energies haven't been checked against measurements."], "members": [{"member": "LiNbO3 (R3c)", "r²SCAN": 3.71, "rev-vdW-DF2": 3.91}, {"member": "LiTaO3 (R3c)", "note": "HSE06's value rests on elemental Pt, and a hybrid is poorly suited to a metal with partly filled d bands.", "r²SCAN": 4.75, "HSE06": 4.47, "rev-vdW-DF2": 4.84}], "agreement": {"margin": 0.1, "all methods": {"on_each_member's_sign": {"agree": 2, "disagree": 0}, "on_each_pair's_order": {"agree": 1, "disagree": 0}}, "rev-vdW-DF2 against r²SCAN": {"on_each_member's_sign": {"agree": 2, "disagree": 0}, "on_each_pair's_order": {"agree": 1, "disagree": 0}, "mean_difference": 0.145, "mean_absolute_difference_as_percent_of_the_mean_size": 3.4, "mean_absolute_difference_in_changes_between_members_as_percent_of_their_mean_size": 10.6}}}]}